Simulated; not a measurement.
{"material": "P-6m2 MoP(10-11) on R3m KNO₃(11-20)", "family": "metals on semiconductors and insulators", "design": {"substrate": "KNO3", "film": "MoP", "fit": 1}, "method": "One abrupt interface between two stoichiometric slabs in vacuum, at 0 K, with the film strained to the substrate. Indices are on the axes of each space group's standard setting. Each crystal was relaxed beforehand in r²SCAN+rVV10 in VASP. The learned potential PET-MAD ranked its faces and endings, and with D3 chose the arrangement, and but for magnetic metals and some other magnets set the film's thinning and inner displacements and each slab's far face, which DFT holds as they are. r²SCAN+rVV10 in our DFT code (PAW, 480 eV, dipole correction) relaxed up to 6 Å on each side of the interface, and the same atoms of each slab alone, for up to three pairs of endings. The values are those of the pair with the highest work of separation less the cost of its two cuts, which is the potential's less what the bare slabs gain in DFT. Band edges are those of the unstrained bulk crystals in HSE06, plus any spin–orbit shift from r²SCAN in VASP, lined up by the atoms' potentials in each slab's middle, and followed to the interface along any field there.", "check_against_measurements": {"summary": "The barriers were compared with published measurements on 249 pairs, whatever face was measured and with a pair's two barriers related by its measured gap, and were 0.45 eV off for electrons and 0.53 for holes (root mean square), with the largest misses on wide gaps. Their differences between two substrates under one metal beat predicting none, though for electrons only narrowly without the gaps of over 5 eV, but those between two metals on one substrate didn't: they were 0.44 eV off against 0.38, though 70% of those measured at 0.2 eV or more had the right sign. The works were compared with those of 62 pairs, mostly from liquid drops on ceramics or glass and then raised by 28% (the median by which the solid metals' calculated surface energies exceed their liquids' measured surface tensions), and were 0.76 J/m² too high on average, most of all on nitrides, SiC and diamond, and their differences were worse than predicting none (1.04 against 0.54 J/m²). The dipole is unchecked. Where two metals' barriers were calculated to differ by 0.65 eV or more, the measured difference was typically a third of that, so a ranking of metals is the calculation's, and may not hold in real contacts. The 25 electron barriers that were calculated at 0.6 eV or less, with 1.5 eV or more for holes, were 0.5 eV too low on average. About a fifth of the library was added after this comparison: most of its magnets, ordered alloys and semimetals, every crystal of over 24 atoms, and those with Pr, Nd or a noble gas. Eleven electron barriers with those metals, seven of them Cr's, were then 0.77 eV off, or 0.43 without Cr on BN, which was 2.2 eV too low. Three more were stopped unfinished.", "properties": {"electron barrier": {"bar": "missed, with an error in a change of substrate of 0.63 eV, against a bar of 0.40 and 1.31 for predicting no change", "least_change_taken_as_resolved": "0.65 eV"}, "hole barrier": {"bar": "missed, with an error in a change of substrate of 0.80 eV, against a bar of 0.40 and 1.71 for predicting no change", "least_change_taken_as_resolved": "0.8 eV"}}, "failed": {"a barrier's change between two metals on one substrate": "an error of 0.44 eV, against a bar of 0.40 and 0.38 for predicting no change", "work of separation": "an error in a change of 1.04 J/m², against a bar of 0.45 and 0.54 for predicting no change"}}, "known_limit": "Against measurements of liquid metals on crystals with a gap, this method's works of separation did worse than predicting no change. They are those of ideal, clean faces, and can be many times the measured ones, above all on diamond, SiC and nitrides.", "warnings": ["Nothing tests how far the two crystals would react in time, or whether this interface could be grown. Other faces, endings or oxygen contents can give very different values."], "caution": "Some of these results are doubtful; see the notes after them.", "substrate": {"formula": "KNO3", "space_group": "R3m", "lattice_lengths_A": [5.436, 5.436, 8.236], "face": "(11-20)", "cells_in_the_ending": 1, "outer_planes_before_relaxing": "O, KNO at 1.1 Å, O at 2.2 Å, O at 2.7 Å", "on_the_relaxed_bare_face": "each element's outermost atom lies at a depth of 0.0 Å for O, 0.8 Å for K and 0.9 Å for N", "hse06_gap_eV": 5.05, "r2scan_rvv10_gap_without_spin_orbit_coupling_eV": 3.55, "spin_orbit_coupling_included": false, "bare_ionisation_energy_eV": 7.63, "bare_electron_affinity_eV": 2.58}, "film": {"formula": "MoP", "space_group": "P-6m2", "lattice_lengths_A": [3.229, 3.229, 3.18], "face": "(10-11)", "cells_in_the_ending": 1, "outer_planes_before_relaxing": "Mo, P at 0.4 Å, Mo at 2.1 Å, P at 2.5 Å", "on_the_relaxed_bare_face": "each element's outermost atom lies at a depth of 0.0 Å for P and 0.1 Å for Mo", "note": "The lattice lengths are the unstrained crystal's, and the bare levels the strained film's.", "bare_work_function_eV": 4.62}, "fit": "6 cells of MoP(10-11) on 3 of KNO₃(11-20), with [10-1-2] along [0001], in 77.6 Å² and 177 atoms; the film is strained by −2.8% and −2.8% in the plane and +1.8% along its normal", "values": {"electron_barrier_eV": 0.63, "hole_barrier_eV": 4.42, "work_of_separation_J_per_m2": 0.7, "shortest_distance_across_A": 2.13, "interface_dipole_eV": 1.41}, "standard_errors": {}, "definitions": {"electron_barrier_eV": "The substrate's conduction edge less the Fermi level.", "hole_barrier_eV": "The Fermi level less the substrate's valence edge.", "work_of_separation_J_per_m2": "The energy to part the interface into two relaxed slabs, with the film still strained.", "shortest_distance_across_A": "The shortest distance between an atom of the substrate and one of the film.", "interface_dipole_eV": "How far joining raises the film's levels against the substrate's, from where a common vacuum level puts them."}, "search": ["the learned potential PET-MAD, with D3's dispersion, relaxed 32 placings, and has a work of separation of 0.87 J/m² for this one", "KNO₃ ends, before relaxing and in one cell of its face, in O, KNO at 1.1 Å, O at 2.2 Å, O at 2.7 Å", "MoP ends, before relaxing and in one cell of its face, in Mo, P at 0.4 Å, Mo at 2.1 Å, P at 2.5 Å"], "other_endings": [], "bonding": "shortest distance across 2.13 Å (Mo–O, the film's atom first); contacts within 1.17 times their covalent radii and 0.7 Å of both atoms' shortest: Mo–O 5.2 per nm² at 2.13–2.28 Å, P–K 3.9 per nm² at 3.33–3.50 Å, Mo–K 3.9 per nm² at 3.38–3.89 Å", "structure": {"cell_A": [[5.423, 6.199, 0.0], [-7.087, 6.199, 0.0], [0.0, 0.0, 44.8]], "symbols": "O K N O O O K N O O O K N O O O K N O O O K N O O O K N O O O K N O O O K N O O O K N O O O K N O O O K N O O O K N O O O K N O O O K N O O O K N O O O K N O O O K N O O O K N O O O K N O O O K N O O O K N O O P Mo P Mo P Mo P Mo P Mo P Mo P Mo P Mo P Mo P Mo P Mo P Mo P Mo P Mo P Mo P Mo P Mo P Mo P Mo P Mo P Mo P Mo P Mo P Mo P Mo P Mo P Mo P Mo P Mo P Mo P Mo P Mo P Mo P Mo P Mo P Mo", "substrate_atoms": 105, "positions_from_the_learned_potential_A": [[-5.06, 4.58, 6.73], [-2.97, 6.21, 7.59], [0.34, 9.93, 7.65], [1.04, 8.9, 7.58], [-0.36, 10.15, 8.67], [-0.97, 7.01, 9.24], [1.83, 9.23, 10.32], [-0.5, 6.59, 10.31], [-3.71, 5.78, 10.3], [-0.96, 7.0, 11.41], [-0.32, 10.12, 11.98], [-2.98, 6.13, 13.07], [0.14, 9.7, 13.07], [1.1, 8.88, 13.07], [-0.32, 10.12, 14.16], [-0.95, 7.02, 14.7], [1.82, 9.23, 15.79], [-0.49, 6.6, 15.79], [-3.7, 5.78, 15.79], [-0.95, 7.02, 16.88], [-0.32, 10.12, 17.41], [-2.98, 6.13, 18.51], [0.14, 9.7, 18.51], [1.1, 8.88, 18.51], [-0.32, 10.12, 19.6], [-0.96, 7.01, 20.23], [1.8, 9.28, 21.17], [-0.54, 6.56, 21.31], [-3.7, 5.79, 21.38], [-1.04, 6.97, 22.4], [-0.31, 10.21, 22.99], [-3.01, 6.25, 24.09], [0.23, 9.84, 24.06], [0.61, 8.7, 24.25], [-5.05, 4.55, 24.98], [3.28, 4.58, 6.73], [5.37, 6.21, 7.59], [3.26, 3.73, 7.65], [-3.13, 8.9, 7.58], [2.56, 3.95, 8.67], [-5.14, 7.01, 9.24], [-2.34, 9.23, 10.32], [-4.67, 6.59, 10.31], [4.63, 5.78, 10.3], [-5.13, 7.0, 11.41], [2.59, 3.92, 11.98], [5.36, 6.13, 13.07], [3.06, 3.5, 13.07], [-3.07, 8.88, 13.07], [2.59, 3.92, 14.16], [-5.12, 7.02, 14.7], [-2.35, 9.23, 15.79], [-4.66, 6.6, 15.79], [4.64, 5.78, 15.79], [-5.12, 7.02, 16.88], [2.59, 3.92, 17.41], [5.36, 6.13, 18.51], [3.06, 3.5, 18.51], [-3.07, 8.88, 18.51], [2.59, 3.92, 19.6], [-5.1, 7.0, 20.25], [-2.29, 9.25, 21.16], [-4.64, 6.62, 21.35], [4.62, 5.81, 21.26], [-5.08, 7.11, 22.42], [3.04, 3.67, 23.19], [5.36, 6.17, 23.89], [2.93, 3.44, 24.4], [-3.37, 8.83, 24.99], [2.04, 4.06, 25.07], [-0.89, 4.58, 6.73], [1.2, 6.21, 7.59], [-0.91, 3.73, 7.65], [-0.21, 2.7, 7.58], [-1.61, 3.95, 8.67], [3.2, 7.01, 9.24], [0.57, 3.03, 10.32], [3.67, 6.59, 10.31], [0.46, 5.78, 10.3], [3.21, 7.0, 11.41], [-1.58, 3.92, 11.98], [1.19, 6.13, 13.07], [-1.11, 3.5, 13.07], [-0.15, 2.68, 13.07], [-1.58, 3.92, 14.16], [3.22, 7.02, 14.7], [0.57, 3.03, 15.79], [3.68, 6.6, 15.79], [0.47, 5.78, 15.79], [3.22, 7.02, 16.88], [-1.58, 3.92, 17.41], [1.19, 6.13, 18.51], [-1.11, 3.5, 18.51], [-0.15, 2.68, 18.51], [-1.58, 3.92, 19.6], [3.21, 7.02, 20.15], [0.62, 3.05, 21.18], [3.67, 6.62, 21.23], [0.4, 5.73, 21.34], [3.22, 7.07, 22.32], [-2.08, 3.82, 23.5], [1.24, 6.26, 23.89], [-1.45, 2.92, 24.09], [-0.26, 2.69, 23.83], [-2.05, 2.21, 24.96], [2.58, 5.38, 38.07], [4.14, 7.16, 37.53], [4.89, 5.63, 35.88], [2.53, 5.32, 35.51], [3.33, 3.85, 33.75], [4.87, 5.62, 33.39], [3.29, 6.2, 31.62], [3.32, 3.84, 31.3], [0.2, 0.27, 29.54], [3.26, 6.19, 29.16], [4.08, 4.72, 27.24], [-3.05, 8.53, 27.16], [-1.31, 3.32, 38.07], [0.24, 5.09, 37.53], [0.99, 3.57, 35.88], [-1.36, 3.26, 35.51], [-0.57, 1.78, 33.75], [0.98, 3.55, 33.39], [-0.6, 4.14, 31.61], [-0.58, 1.77, 31.29], [1.73, 4.41, 29.54], [-0.61, 4.11, 29.15], [0.15, 2.6, 27.24], [0.18, 0.25, 27.28], [0.22, 7.45, 38.07], [1.77, 9.23, 37.53], [2.52, 7.7, 35.88], [0.17, 7.39, 35.51], [0.96, 5.92, 33.75], [2.51, 7.68, 33.39], [0.94, 8.27, 31.61], [0.95, 5.91, 31.29], [-2.16, 2.35, 29.51], [0.93, 8.27, 29.15], [1.66, 6.73, 27.18], [1.71, 4.35, 27.17], [-3.68, 5.38, 38.07], [-2.12, 7.16, 37.53], [-1.37, 5.63, 35.88], [-3.72, 5.32, 35.51], [-2.93, 3.85, 33.75], [-1.38, 5.62, 33.39], [-2.96, 6.2, 31.61], [-2.94, 3.84, 31.29], [-0.63, 6.48, 29.5], [-2.99, 6.18, 29.14], [-2.23, 4.67, 27.13], [-2.2, 2.28, 27.14], [-2.15, 9.52, 38.07], [-0.59, 11.29, 37.53], [0.16, 9.76, 35.88], [-2.19, 9.46, 35.51], [-1.4, 7.98, 33.75], [0.15, 9.75, 33.39], [-1.43, 10.33, 31.62], [-1.41, 7.97, 31.29], [-4.53, 4.41, 29.51], [-1.44, 10.3, 29.16], [-0.69, 8.77, 27.22], [-0.68, 6.42, 27.22], [1.05, 1.25, 38.07], [2.61, 3.03, 37.53], [-3.73, 7.7, 35.88], [1.0, 1.19, 35.51], [-5.29, 5.92, 33.75], [-3.74, 7.68, 33.39], [1.77, 2.07, 31.62], [-5.3, 5.9, 31.29], [-3.0, 8.54, 29.53], [1.76, 2.06, 29.18], [-4.58, 6.75, 27.21], [-4.59, 4.37, 27.13]], "relaxed_positions_A": [[-5.06, 4.58, 6.73], [-2.97, 6.21, 7.59], [0.34, 9.93, 7.65], [1.04, 8.9, 7.58], [-0.36, 10.15, 8.67], [-0.97, 7.01, 9.24], [1.83, 9.23, 10.32], [-0.5, 6.59, 10.31], [-3.71, 5.78, 10.3], [-0.96, 7.0, 11.41], [-0.32, 10.12, 11.98], [-2.98, 6.13, 13.07], [0.14, 9.7, 13.07], [1.1, 8.88, 13.07], [-0.32, 10.12, 14.16], [-0.95, 7.02, 14.7], [1.82, 9.23, 15.79], [-0.49, 6.6, 15.79], [-3.7, 5.78, 15.79], [-0.95, 7.02, 16.88], [-0.32, 10.12, 17.41], [-2.98, 6.13, 18.51], [0.14, 9.7, 18.51], [1.1, 8.88, 18.51], [-0.32, 10.12, 19.6], [-0.95, 7.03, 20.15], [1.77, 9.27, 21.26], [-0.53, 6.57, 21.24], [-3.69, 5.8, 21.29], [-1.04, 6.93, 22.32], [-0.31, 10.26, 22.89], [-3.0, 6.25, 24.11], [0.22, 9.88, 23.98], [0.54, 8.71, 24.17], [-5.04, 4.58, 24.88], [3.28, 4.58, 6.73], [5.37, 6.21, 7.59], [3.26, 3.73, 7.65], [-3.13, 8.9, 7.58], [2.56, 3.95, 8.67], [-5.14, 7.01, 9.24], [-2.34, 9.23, 10.32], [-4.67, 6.59, 10.31], [4.63, 5.78, 10.3], [-5.13, 7.0, 11.41], [2.59, 3.92, 11.98], [5.36, 6.13, 13.07], [3.06, 3.5, 13.07], [-3.07, 8.88, 13.07], [2.59, 3.92, 14.16], [-5.12, 7.02, 14.7], [-2.35, 9.23, 15.79], [-4.66, 6.6, 15.79], [4.64, 5.78, 15.79], [-5.12, 7.02, 16.88], [2.59, 3.92, 17.41], [5.36, 6.13, 18.51], [3.06, 3.5, 18.51], [-3.07, 8.88, 18.51], [2.59, 3.92, 19.6], [-5.12, 7.01, 20.19], [-2.3, 9.25, 21.26], [-4.63, 6.63, 21.28], [4.62, 5.81, 21.19], [-5.06, 7.1, 22.36], [3.07, 3.73, 23.16], [5.31, 6.14, 23.94], [2.95, 3.47, 24.39], [-3.33, 8.85, 24.96], [2.04, 4.07, 25.06], [-0.89, 4.58, 6.73], [1.2, 6.21, 7.59], [-0.91, 3.73, 7.65], [-0.21, 2.7, 7.58], [-1.61, 3.95, 8.67], [3.2, 7.01, 9.24], [0.57, 3.03, 10.32], [3.67, 6.59, 10.31], [0.46, 5.78, 10.3], [3.21, 7.0, 11.41], [-1.58, 3.92, 11.98], [1.19, 6.13, 13.07], [-1.11, 3.5, 13.07], [-0.15, 2.68, 13.07], [-1.58, 3.92, 14.16], [3.22, 7.02, 14.7], [0.57, 3.03, 15.79], [3.68, 6.6, 15.79], [0.47, 5.78, 15.79], [3.22, 7.02, 16.88], [-1.58, 3.92, 17.41], [1.19, 6.13, 18.51], [-1.11, 3.5, 18.51], [-0.15, 2.68, 18.51], [-1.58, 3.92, 19.6], [3.21, 7.04, 20.09], [0.65, 3.09, 21.29], [3.67, 6.63, 21.18], [0.45, 5.78, 21.24], [3.22, 7.07, 22.26], [-2.01, 3.84, 23.34], [1.23, 6.26, 23.9], [-1.44, 2.93, 23.99], [-0.24, 2.66, 23.79], [-2.11, 2.24, 24.82], [2.53, 5.32, 38.09], [4.08, 7.09, 37.55], [4.83, 5.57, 35.9], [2.48, 5.26, 35.53], [3.27, 3.79, 33.77], [4.82, 5.55, 33.41], [3.26, 6.15, 31.62], [3.28, 3.79, 31.31], [0.19, 0.26, 29.56], [3.25, 6.17, 29.16], [4.09, 4.72, 27.24], [-3.02, 8.53, 27.12], [-1.37, 3.25, 38.09], [0.19, 5.03, 37.55], [0.94, 3.5, 35.9], [-1.41, 3.19, 35.53], [-0.62, 1.72, 33.77], [0.93, 3.49, 33.41], [-0.63, 4.09, 31.61], [-0.62, 1.72, 31.31], [1.71, 4.39, 29.53], [-0.62, 4.1, 29.15], [0.18, 2.61, 27.22], [0.19, 0.27, 27.29], [0.16, 7.38, 38.09], [1.72, 9.16, 37.55], [2.47, 7.63, 35.9], [0.12, 7.33, 35.53], [0.91, 5.85, 33.77], [2.46, 7.62, 33.41], [0.9, 8.23, 31.61], [0.91, 5.86, 31.3], [-2.17, 2.33, 29.49], [0.92, 8.24, 29.15], [1.66, 6.74, 27.17], [1.71, 4.38, 27.14], [-3.73, 5.32, 38.09], [-2.17, 7.09, 37.55], [-1.42, 5.57, 35.9], [-3.78, 5.26, 35.53], [-2.98, 3.79, 33.77], [-1.44, 5.55, 33.41], [-2.99, 6.15, 31.61], [-2.97, 3.8, 31.29], [-0.64, 6.46, 29.51], [-2.98, 6.16, 29.14], [-2.24, 4.66, 27.09], [-2.15, 2.26, 27.1], [-2.2, 9.45, 38.09], [-0.64, 11.23, 37.55], [0.11, 9.7, 35.9], [-2.25, 9.39, 35.53], [-1.45, 7.92, 33.77], [0.09, 9.68, 33.41], [-1.47, 10.28, 31.62], [-1.45, 7.92, 31.3], [-4.54, 4.39, 29.5], [-1.45, 10.28, 29.17], [-0.68, 8.76, 27.2], [-0.66, 6.42, 27.22], [1.0, 1.18, 38.09], [2.55, 2.96, 37.55], [-3.78, 7.63, 35.9], [0.95, 1.13, 35.53], [-5.35, 5.85, 33.77], [-3.8, 7.62, 33.41], [1.73, 2.02, 31.62], [-5.34, 5.85, 31.31], [-3.01, 8.51, 29.52], [1.75, 2.04, 29.18], [-4.56, 6.75, 27.2], [-4.61, 4.39, 27.1]], "largest_force_eV_per_A": 0.074}, "notes_on_the_results": {"warnings": ["The joined cell has rearranged, moving an atom of O in KNO₃ by 1.8 Å, and another search could end elsewhere.", "The calculated cell of KNO₃ differs in shape from its measured one by over 5%, so the fit and the strains may not be the real crystal's."]}, "run_times": ["structure search with the learned potential PET-MAD and D3 (177 atoms): 413 s on 16 vCPUs (Intel Xeon).", "r²SCAN+rVV10 potentials and edges of a bulk crystal in our DFT code (5 atoms): 4 s on 16 vCPUs (AMD EPYC).", "HSE06 band edges of a bulk crystal in our DFT code (5 atoms): 14 s on 16 vCPUs (AMD EPYC).", "r²SCAN+rVV10 relaxation of a slab in our DFT code, 3 runs (72 to 177 atoms): 69 to 509 s each on 16 vCPUs (Intel Xeon).", "r²SCAN+rVV10 single point of a slab in our DFT code, 3 runs (72 to 177 atoms): 77 to 716 s each on 16 vCPUs (Intel Xeon)."]}